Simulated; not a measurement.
{"formula": "PbO", "space_group": "P4/nmm", "property": "thermal expansion", "method": {"name": "the quasi-harmonic approximation to first order (Grüneisen's relation), by finite displacements in r²SCAN+rVV10", "program": "The DFT code for the forces and stresses, with our own scripts for the phonons and their sums", "known_error": "In our test of r²SCAN+rVV10 on four simple layered crystals, none of them a halide, a metal or a magnet, the mean coefficient was up to 15% from the measured one, and an axis's up to a third."}, "notes": ["The phonons are frozen waves at the 10 distinct wavevectors of a superlattice 15.1 Å across, in supercells of up to 16 atoms, with the crystal pulled and pushed by up to 0.8%. The modes that bend and part the layers lie in a small part of the zone, so our own scripts interpolate the force constants to a dense mesh, leaving out the long-range field of any polar mode.", "The modes and the stiffness are kept as at 0 K, so above 300 K a real crystal's coefficient usually rises further than these do.", "The listed modes are at the volume of 0 K, and their Grüneisen parameters are for pressure from all sides. A single mode's is less sure than a group's, above all at a low frequency.", "Left out are defects, melting and other changes of phase, and any anharmonicity beyond the modes' shift with strain.", "A mean coefficient is over the directions, and at one temperature unless a range is named. The bulk moduli are Reuss's bound. Those at 0 and 300 K are the static lattice's at those temperatures' volumes, so they have only the softening that comes from swelling. The modes are grouped by frequency, and their Grüneisen parameters are weighted by heat capacity. Those, the thermal pressures and any compliances are at the volume of 0 K with zero-point motion, and the mean coefficient is the thermal pressure over three times the modulus there.", "Wavevectors q are in the reciprocal axes of the conventional cell.", "The vibrations are calculated without spin–orbit coupling, which can shift them with such heavy atoms.", "The remaining notes are on the crystal's structure and ground state.", "The gap in r²SCAN+rVV10 is typically 20 to 30% too narrow, by our tests."], "caution": "Some of these results are doubtful; see the notes after them.", "structure": {"origin_choice": 2, "cell": {"a": 3.979, "c": 5.012}, "sites": [["Pb", "2c", 0.25, 0.25, 0.2363], ["O", "2a", 0.75, 0.25, 0]], "relaxed_in": "r²SCAN+rVV10", "starting_structure": "a measured one from the Crystallography Open Database"}, "values": {"mean_linear_expansion_at_300_K_1e-6_per_K": 15.8, "expansion_by_axis_at_300_K_1e-6_per_K": {"a": 11.9, "b": 11.9, "c": 24}, "thermal_pressure_by_axis_at_300_K_MPa_per_K": {"a": 2.2, "b": 2.2, "c": 0.97}, "compliances_at_0_K_per_TPa": {"S11 + S12": 8.51, "S13": -6.96, "S33": 55.9}, "mean_linear_expansion_by_temperature_1e-6_per_K": {"100 K": 12.8, "200 K": 15.1, "300 K": 15.8, "400 K": 16.2, "500 K": 16.3, "700 K": 16.5, "1000 K": null, "1300 K": null}, "mean_linear_expansion_from_300_to_1000_K_1e-6_per_K": null, "fully_quasi_harmonic_expansion_at_300_K_1e-6_per_K": null, "mean_gruneisen_parameter_at_300_K": 0.57, "mean_frequency_by_half_of_the_modes_cm-1": {"lower": 85, "upper": 355}, "gruneisen_parameter_by_half_of_the_modes": {"lower": 0.8, "upper": 0.3}, "part_of_mean_expansion_by_half_of_the_modes_1e-6_per_K": {"lower": 12.4, "upper": 3.5}, "thermal_pressure_at_300_K_MPa_per_K": 1.1, "zero_point_swelling_percent_of_volume": 0.42, "volume_at_300_K_Å3_per_atom": 20.15, "density_at_300_K_g_per_cm3": 9.2, "static_bulk_modulus_GPa": 23, "bulk_modulus_at_0_K_GPa": 22, "bulk_modulus_at_300_K_GPa": 20, "heat_capacity_at_constant_pressure_at_300_K_J_per_K_mol_atoms": 22.2, "specific_heat_at_300_K_J_per_g_K": 0.199, "calculated_wavevectors": [{"at": "Γ", "modes_as_cm-1_and_gruneisen_parameter": [[86, 0.7], [86, 0.7], [151, 0.2], [251, 0.36], [251, 0.36], [350, 0.28], [399, -0.38], [416, 0.29], [416, 0.29]]}, {"at": "Z", "modes_as_cm-1_and_gruneisen_parameter": [[33, 4.2], [33, 4.2], [34, 5.2], [81, 0.2], [81, 0.2], [146, 0.1], [259, 0.57], [259, 0.57], [345, 0.2], [407, 0.21], [407, 0.21], [489, 0.13]]}, {"at": "q = (1/4, 0, 1/4)", "modes_as_cm-1_and_gruneisen_parameter": [[28, 1.3], [49, 0.9], [53, 1.4], [80, 0.5], [108, 0.3], [145, 0.2], [297, 0.35], [327, 0.11], [356, -0.08], [380, 0.21], [400, 0.26], [463, 0.18]]}, {"at": "X", "modes_as_cm-1_and_gruneisen_parameter": [[61, 1.4], [61, 1.4], [69, 0.6], [69, 0.6], [133, 0.1], [133, 0.1], [337, 0.22], [337, 0.22], [361, 0.23], [361, 0.23], [422, 0.14], [422, 0.14]]}, {"at": "R", "modes_as_cm-1_and_gruneisen_parameter": [[48, -0.2], [48, -0.2], [69, 0.6], [69, 0.6], [140, 0.5], [140, 0.5], [325, 0.09], [325, 0.09], [364, 0.31], [364, 0.31], [416, 0.01], [416, 0.01]]}, {"at": "q = (1/4, 1/4, 0)", "modes_as_cm-1_and_gruneisen_parameter": [[9, 4.6], [37, 2.3], [88, 0.0], [92, 0.6], [119, 0.5], [144, 0.1], [208, 0.59], [316, 0.38], [340, 0.08], [349, 0.37], [448, 0.09], [474, 0.24]]}, {"at": "q = (1/4, 1/4, 1/2)", "modes_as_cm-1_and_gruneisen_parameter": [[32, 1.7], [40, 3.4], [81, -0.2], [98, 0.8], [114, 0.1], [145, 0.3], [223, 0.82], [314, 0.28], [343, 0.32], [347, 0.22], [408, -0.16], [480, 0.14]]}, {"at": "q = (1/2, 1/4, 1/4)", "modes_as_cm-1_and_gruneisen_parameter": [[48, 0.9], [48, 0.9], [95, 0.3], [95, 0.3], [138, 0.3], [138, 0.3], [264, 0.5], [264, 0.5], [298, 0.38], [298, 0.38], [467, 0.09], [467, 0.09]]}, {"at": "M", "modes_as_cm-1_and_gruneisen_parameter": [[49, -0.1], [49, -0.1], [111, 0.0], [111, 0.0], [144, 0.4], [144, 0.4], [217, 0.66], [217, 0.66], [217, 0.87], [217, 0.87], [493, 0.22], [493, 0.22]]}, {"at": "A", "modes_as_cm-1_and_gruneisen_parameter": [[64, 1.3], [64, 1.3], [114, 0.2], [114, 0.2], [140, 0.2], [140, 0.2], [217, 0.85], [217, 0.85], [243, 0.73], [243, 0.73], [479, 0.01], [479, 0.01]]}]}, "measured": ["The measured bulk modulus is 23.1 GPa (quoted by Canepa et al., arXiv:1204.2842, 2012).", "The measured heat capacity is 22.9 J/(K·mol of atoms), at 298.15 K (quoted by the CRC Handbook of Chemistry and Physics, 2000).", "Measured: bulk modulus 23.1 GPa (powder, high-pressure X-ray diffraction).", "Measured: density 9.14 g/cm³ (litharge, printed as specific gravity).", "Measured: density 9280 kg/m³ (litharge, α).", "Measured: density 9.43 g/cm³ (tetragonal, phase obtained by shock compression).", "Measured: heat capacity 45.8 J/(mol K) (298.15 K, evaluated compilation).", "Measured: heat capacity 10.94 cal/(mol K) (red, 298 K).", "Measured: volume 19.68 Å³/atom (77 K, diffraction).", "Measured: volume 19.64 Å³/atom (diffraction)."], "ground_state": {"method": "r²SCAN+rVV10", "program": "dft", "energy_above_hull_meV_per_atom": 0, "magnetic_order": "none"}, "notes_on_the_results": {"notes": ["As a check, a set that samples the zone more coarsely (the 8 distinct wavevectors of a superlattice 10.0 Å across, in supercells of up to 16 atoms) gives a mean coefficient of 16.8 × 10⁻⁶/K and a mean Grüneisen parameter of 0.61. Along an axis the two sets' coefficients differ by up to 2.9 × 10⁻⁶/K.", "By 1000 K its length along an axis has changed by over 1.7%, beyond which this first-order theory isn't trusted. At face value, and if the crystal stays solid, its mean coefficients in 10⁻⁶/K are 16.6 at 1000 K, 16.6 at 1300 K and an average of 16.4 from 300 to 1000 K, none of which is counted as a result.", "The full quasi-harmonic approximation, which lets the crystal soften as it swells, gives 18.3 × 10⁻⁶/K, which differs by over 15%, and so isn't counted as a result. In our test on alkali halides it was 30 to 60% above measurement in PBEsol, and 10 to 25% in r²SCAN, while the first-order value was within 10% in both. Here the full approximation takes each frequency as a straight line in the strain. In our test on seven cubic crystals, a fifth to a third of its rise over the first-order value came from that simplification.", "In the coarser set of wavevectors, the Grüneisen parameters of the groups of modes differ by up to 0.06, and their mean frequencies by up to 1%.", "Modes with a negative Grüneisen parameter cancel under 1% of what the rest adds to the mean coefficient. In the coarser set that share is 0%.", "In DFT the crystal has no imaginary mode at the wavevectors that were calculated for these numbers, at the volume that it has at rest. It is stable throughout the zone in the learned potentials PET-MAD and PET-OMat, on structures that the potentials relaxed and DFT didn't. But in the learned potential PET-OMAD, which relaxes the structure in place of DFT, the crystal gives way to a deformation that keeps its symmetry. None of the distortions that DFT tried, frozen in with nothing relaxed, lowers its energy noticeably. If it has a very soft mode after all, so few wavevectors miss what that adds.", "A separate calculation of its harmonic spectrum, by frozen waves, found no imaginary mode at its own wavevectors."]}, "run_times": {"this_property": ["The learned potential PET-OMAD, relaxation and elastic constants (4 atoms): 12 s on 4 vCPUs (AMD EPYC).", "The learned potential PET-MAD, relaxation, and quasi-harmonic phonons in supercells (4-atom unit cell): 96 s on 4 vCPUs (AMD EPYC).", "The learned potential PET-OMat, relaxation, and quasi-harmonic phonons in supercells (4-atom unit cell): 63 s on 4 vCPUs (AMD EPYC).", "The learned potential PET-MAD, search for soft phonons and shears in small supercells, with nothing relaxed (4-atom unit cell, 23 irreducible q-points): 39 s on 4 vCPUs (AMD EPYC).", "The learned potential PET-OMat, search for soft phonons and shears in small supercells, with nothing relaxed (4-atom unit cell, 23 irreducible q-points): 30 s on 4 vCPUs (AMD EPYC).", "r²SCAN+rVV10 single point, 62 runs: from 4 s (4 atoms, 256 k-points) to 25 s (8 atoms, 128 k-points) on 4 vCPUs (AMD EPYC), summing to 15 min.", "r²SCAN+rVV10 single point, 57 runs: from 9 s (16 atoms, 128 k-points) to 18 s (16 atoms, 64 k-points) on 16 vCPUs (AMD EPYC), summing to 12 min.", "Together these used 4.6 vCPU-hours."]}}